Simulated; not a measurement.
{"formula": "CaPtZn2", "space_group": "Cmcm", "property": "plasma frequency and Fermi velocity", "method": {"name": "r²SCAN", "program": "The DFT code and BoltzTraP2 26.3.1", "known_error": "In our tests on 28 metals, its plasma frequencies missed the measured ones by 13% in the median and were mostly too high, most of all in the magnets Fe and FeSn, at 1.7 and 2.6 times the measured."}, "notes": ["BoltzTraP2 interpolated the bands from 1672 irreducible k-points. The sums over the Fermi surface are at 300 K, without spin–orbit coupling. The plasma frequency is Drude's, unscreened. All electrons are taken to have one mean free path λ, which isn't calculated. Correlations that make electrons heavier are left out."], "structure": {"cell": {"a": 4.259, "b": 10.055, "c": 7.047}, "sites": [["Ca", "4c", 0, 0.0723, 0.25], ["Pt", "4c", 0, 0.7853, 0.25], ["Zn", "8f", 0, 0.3574, 0.0594]], "relaxed_in": "r²SCAN", "starting_structure": "a guess, made by putting other elements into a structure that a learned potential had relaxed, and scaling its cell"}, "values": {"plasma_frequency_eV": 4.81, "rms_fermi_velocity_1e5_m_per_s": 5.84, "resistivity_times_mean_free_path_1e-16_ohm_m2": 14.3, "lowest_plasma_frequency_eV": 3.29, "highest_plasma_frequency_eV": 5.84, "resistivity_times_mean_free_path_along_best_axis_1e-16_ohm_m2": 11.0, "resistivity_times_mean_free_path_along_worst_axis_1e-16_ohm_m2": 25.2}, "ground_state": {"method": "r²SCAN", "program": "dft", "energy_above_hull_meV_per_atom": 26, "magnetic_order": "none"}, "notes_on_the_results": {"notes": ["The plasma frequency is 5.84 eV along c, 4.96 along a and 3.29 along b, with a root mean square of 4.81. On their own k-mesh, these sums have 0.49 states per eV and atom at the Fermi level.", "The resistivity times λ is 11.0 × 10⁻¹⁶ Ω m² along c, 12.6 along a and 25.2 along b, with a harmonic mean of 14.3.", "The remaining notes are on the crystal's structure and ground state.", "Another structure of this formula, one from OQMD in space group Pnma, lies 24 meV per atom below the crystal."]}, "run_times": {"this_property": ["r²SCAN single point with band energies (8 atoms, 288 k-points, bands at 102 k-points): 32 s on 4 vCPUs (Intel Xeon).", "r²SCAN single point with band energies, 6 runs (8 atoms, 288 k-points): from 9 s (bands at 261 k-points) to 38 s (bands at 1,672 k-points) on 16 vCPUs, summing to 1.8 min.", "BoltzTraP2, band interpolation and Boltzmann transport, 4 runs (8 atoms, 5 bands): from 9 s (102 irreducible k-points) to 16 s (1,672 irreducible k-points) on 4 vCPUs (AMD EPYC), summing to 44 s.", "Together these used 33 vCPU-minutes."]}}